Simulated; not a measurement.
{"formula": "NaLiMoBr6", "space_group": "P-31c", "property": "relaxed structure and formation energy", "method": {"name": "r²SCAN+U+rVV10 (U = 2.7 eV on Mo)", "program": "dft", "known_error": "On oxides and halides with a U in our tests, it missed measured formation enthalpies by 0.03 eV per atom and volumes by 2% on average. Its competing phases and elements may have used any of our builds. Put on one zero, their energies agreed within 0.13 meV per atom in nine of ten, but about one magnetic run in fifty ended in another state."}, "notes": ["A learned potential took the relaxation's first steps, and DFT finished it. No distortion of lower symmetry was looked for, except any that an order of spins or orbitals brings, so the crystal may be unstable against one.", "The hull is built from a list of measured and predicted phases of these elements, in the same method. Most of those were relaxed by a learned potential and then loosely by DFT, which in a few left the potential's cell as it was.", "The energies of the metals with a U, and of O₂, F₂ and Cl₂, each have a shift that is fitted to measured formation enthalpies.", "The formation energy is relative to bcc Na, bcc Li, Mo's fitted energy and solid Br₂.", "Our list of phases has no other structure of this formula, so none was compared.", "r²SCAN+U+rVV10 can choose the wrong magnetic order, or give one to a crystal that really has none."], "caution": "Some of these results are doubtful; see the notes after them.", "values": {"formation_energy_eV_per_atom": -1.128, "energy_above_hull_meV_per_atom": 56, "band_gap_eV": 0.32, "gap_is_direct": false, "least_direct_gap_eV": 0.56, "density_g_per_cm3": 4.11, "volume_Å3_per_atom": 27.2, "magnetic_order": "ferromagnetic", "kind_of_order_is_decided_in_this_method": true, "net_moment_μB_per_formula_unit": 2.0, "dimensions_of_bonding": 3, "is_polar": false, "nearest_neighbours_Å": {"Mo–Br": 2.56, "Li–Br": 2.69, "Na–Br": 2.91}, "neighbours": {"Na": "6 Br at 2.91 Å [NaBr₆ octahedron]", "Li": "6 Br at 2.69 Å [LiBr₆ octahedron, angles 82 to 93°]", "Mo": "6 Br at 2.56 Å [MoBr₆ octahedron]", "Br": "1 Mo at 2.56 Å, 1 Li at 2.69 Å and 1 Na at 2.91 Å"}, "shortest_distances_of_other_pairs_Å": {"Li–Mo": 3.89}, "lowest_mixture_of_other_formulas": [{"formula": "MoBr3", "space_group": "R-3", "share_of_atoms": 0.444, "formation_energy_eV_per_atom": -0.895, "structure_is_by_analogy": true}, {"formula": "LiBr", "space_group": "Fm-3m", "share_of_atoms": 0.222, "formation_energy_eV_per_atom": -1.736, "structure_is_from": "the Materials Project"}, {"formula": "NaBr", "space_group": "Fm-3m", "share_of_atoms": 0.222, "formation_energy_eV_per_atom": -1.8, "structure_is_from": "the Materials Project"}, {"formula": "Br2", "share_of_atoms": 0.111}], "energy_above_that_mixture_meV_per_atom": 56}, "structure": {"cell": {"a": 6.742, "c": 12.439}, "sites": [["Na", "2b", 0, 0, 0], ["Li", "2c", "1/3", "2/3", 0.25], ["Mo", "2d", "2/3", "1/3", 0.25], ["Br", "12i", 0.015, 0.3639, 0.6318]], "relaxed_in": "r²SCAN+U+rVV10 (U = 2.7 eV on Mo)", "before_relaxation": {"source": "a calculated one from the Alexandria database", "space_group": "P-31c", "cell": {"a": 6.847, "c": 12.904}, "sites": [["Na", "2b", 0, 0, 0], ["Li", "2c", "1/3", "2/3", 0.25], ["Mo", "2d", "2/3", "1/3", 0.25], ["Br", "12i", 0.0186, 0.37, 0.6357]]}}, "notes_on_the_results": {"notes": ["Through its 6 Br, Na shares corners with 6 Li and 6 Mo. Through its 6 Br, Li shares edges with 3 Mo, and corners with 6 Na. Through its 6 Br, Mo shares edges with 3 Li, and corners with 6 Na.", "Occupations of the d shells' natural orbitals, out of 1 for each spin, with U = 2.7 eV on Mo: Mo, majority 0.99 × 2, 0.47 × 2, 0.40 and minority 0.39 × 2, 0.17, 0.13 × 2.", "The electrons with a U may settle in several states, and this is the lowest that a search found in this cell.", "The band gap is indirect, from M to Γ. Both edges of the gap belong to the majority spin. The least direct gap within one spin lies at Γ.", "The gap in r²SCAN+U+rVV10 may be too narrow, but a U on Mo or W can also open a gap in a crystal that is really a metal."]}, "run_times": {"relaxation_and_ground_state": ["The learned potential PET-MAD, first guess at the structure, which DFT may not use (18 atoms): 11 s on 4 vCPUs (Intel Xeon).", "r²SCAN+U+rVV10 single point, 10 runs (18 atoms, spin-polarised): from 18 s (12 k-points, light settings) to 56 s (32 k-points) on 4 vCPUs (Intel Xeon), summing to 5.6 min.", "r²SCAN+U+rVV10 single point, 11 runs (spin-polarised): from 6 s (18 atoms, 48 k-points, light settings) to 64 s (36 atoms, 48 k-points, light settings) on 16 vCPUs, summing to 3.9 min.", "r²SCAN+U+rVV10 search for the lowest filling of the orbitals, 2 runs (18 atoms, 12 k-points, spin-polarised, light settings): 44 s to 4.0 min each on 4 vCPUs (Intel Xeon).", "r²SCAN+U+rVV10 relaxation (18 atoms, 48 k-points, spin-polarised, 5 steps): 21 s on 16 vCPUs (Intel Xeon).", "r²SCAN+U+rVV10 single point (18 atoms, 48 k-points, light settings): 36 s on 4 vCPUs (Intel Xeon).", "r²SCAN+U+rVV10 single point with band energies, 2 runs (18 atoms, 96 k-points, spin-polarised): 17 s (bands at 9 k-points) and 43 s (bands at 51 k-points) on 16 vCPUs (Intel Xeon).", "Together these used 2.1 vCPU-hours."]}}